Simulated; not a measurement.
{"formula": "NaCaNpCl6", "space_group": "P-31c", "property": "magnetic ground state among collinear orders", "method": {"name": "r²SCAN+U (U = 1 eV on Np)", "program": "dft", "known_error": "Our tests don't give its error for the magnetic order of a compound of Np or Pu, and it can choose the wrong order, or give one to a crystal that really has none."}, "notes": ["The moments are spins alone, and a site's is that within a sphere whose radius is about 0.4 of its atom's shortest bond.", "The values with spin–orbit coupling rest on a further run, with no atom moved and the spins started along c. All the others leave it out. A small change in an actinide's spin doesn't show that the coupling matters little.", "The moments on neptunium are the spins alone, without the orbital moment, which opposes the spin and is usually as large or larger. The real moments on neptunium, and their order, may be quite different, or they may vanish.", "This is the lowest state found from six collinear starts.", "With spin–orbit coupling a gap in r²SCAN+U is usually too narrow, so it needn't be nearer the real one than the gap without."], "caution": "Some of these results are doubtful; see the notes after them.", "structure": {"cell": {"a": 7.092, "c": 12.013}, "sites": [["Na", "2b", 0, 0, 0], ["Ca", "2c", "1/3", "2/3", 0.25], ["Np", "2d", "2/3", "1/3", 0.25], ["Cl", "12i", -0.0032, 0.3422, 0.6282]], "relaxed_in": "r²SCAN+U (U = 1 eV on Np)", "starting_structure": "a calculated one from the Alexandria database"}, "values": {"magnetic_order": "ferromagnetic", "kind_of_order_is_decided_in_this_method": false, "net_moment_μB_per_formula_unit": 4.0, "magnetisation_T": 0.18, "site_moments_μB": {"Np": 3.7}, "with_spin_orbit": {"sizes_of_spin_moments_μB": {"Np": 3.57}, "net_spin_moment_μB_per_formula_unit": 3.88}, "without_it_on_the_same_k_points": {"sizes_of_spin_moments_μB": {"Np": 3.7}, "net_spin_moment_μB_per_formula_unit": 4.0}}, "ground_state": {"method": "r²SCAN+U", "program": "dft", "energy_above_hull_meV_per_atom": 48}, "notes_on_the_results": {"notes": ["The magnetic order is undecided, since the lowest states are too close to rank with confidence. One of them has opposed spins and no net moment, and the values are for another. The spins lie 7.1 Å or more apart and hardly couple, so they would be paramagnetic at all but the lowest temperatures.", "The electrons with a U may settle in several states, and this is the lowest that a search found in this cell."]}}